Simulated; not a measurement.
{"formula": "Zr3Sn", "space_group": "Pm-3n", "property": "plasma frequency and Fermi velocity", "method": {"name": "r²SCAN", "program": "The DFT code and BoltzTraP2 26.3.1", "known_error": "In our tests on 28 metals, its plasma frequencies missed the measured ones by 13% in the median and were mostly too high, most of all in the magnets Fe and FeSn, at 1.7 and 2.6 times the measured."}, "notes": ["BoltzTraP2 interpolated the bands from 140 irreducible k-points. The sums over the Fermi surface are at 300 K, without spin–orbit coupling. The plasma frequency is Drude's, unscreened. All electrons are taken to have one mean free path λ, which isn't calculated. Correlations that make electrons heavier are left out.", "These are the figures of the magnetic order that is given, and can change much with that order."], "caution": "The crystal's structure or ground state is in some doubt; see the notes after the results.", "values": {"plasma_frequency_eV": 3.56, "rms_fermi_velocity_1e5_m_per_s": 3.31, "resistivity_times_mean_free_path_1e-16_ohm_m2": 13.6, "spin_polarisation_of_current_percent": 19}, "structure": {"cell": {"a": 5.637}, "sites": [["Zr", "6c", 0.25, 0, 0.5], ["Sn", "2a", 0, 0, 0]], "relaxed_in": "r²SCAN", "starting_structure": "a calculated one from the Materials Project"}, "ground_state": {"method": "r²SCAN", "program": "dft", "energy_above_hull_meV_per_atom": 24, "magnetic_order": "ferromagnetic"}, "notes_on_the_results": {"notes": ["The mean plasma frequency is 2.75 eV for the majority spin and 2.26 eV for the minority spin, which add in squares. In these sums the two spins have 0.60 and 0.39 states per eV and atom, with root-mean-square velocities of 3.29 and 3.34 × 10⁵ m/s. With one relaxation time, the current's spin polarisation is 19%, in favour of the majority spin.", "The remaining notes are on the crystal's structure and ground state.", "DFT often gives a metal weak moments that the real one lacks, so this one's may not be real."]}, "run_times": {"this_property": ["r²SCAN single point with band energies (8 atoms, 500 k-points, bands at 28 k-points, spin-polarised): 39 s on 4 vCPUs (Intel Xeon).", "r²SCAN single point with band energies, 5 runs (8 atoms, 500 k-points, spin-polarised): from 8 s (bands at 60 k-points) to 36 s (bands at 320 k-points) on 16 vCPUs, summing to 1.7 min.", "BoltzTraP2, band interpolation and Boltzmann transport, 3 runs (8 atoms, 15 bands): from 5 s (28 irreducible k-points) to 6 s (140 irreducible k-points) on 4 vCPUs (AMD EPYC), summing to 17 s.", "Together these used 31 vCPU-minutes."]}}